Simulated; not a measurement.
{"formula": "Sc12Fe6Ga", "space_group": "Im-3", "property": "Bader charges", "method": {"name": "r²SCAN, with Bader's analysis of an all-electron density by linearised augmented plane waves (LAPW), on the structure that was relaxed by PAW", "program": "The DFT code, after a first analysis in the DFT code", "known_error": "LAPW is used since a first analysis by PAW showed a very flat density between the atoms. There a small change of the density can create, remove or multiply the electrons outside the atoms, and the DFT code warns that even a small error or strain can change an atom's charge by over 1 e. We give no figure for LAPW's own error, and these values are for one functional, one volume and one k-mesh, and for its default basis. A larger basis can still change or remove a faint maximum."}, "notes": ["A Bader charge is not an oxidation state: in a salt it's usually smaller, and in an alloy it also counts how the atoms share the space.", "Our own script averages the atoms' charges, and gives any maximum of the density on a bond between two like atoms of a non-metal or metalloid to those atoms.", "Electrons between the atoms, as in an electride, count as an atom's unless the density has a maximum there.", "The remaining notes are on the crystal's structure and ground state.", "r²SCAN puts the magnetic metals Cr, Fe and Co too low in energy beside many of their compounds, so one that has been made can seem unstable, most of all where that element is among its competing phases.", "r²SCAN can give a metal moments that are too large, or that the real one lacks, and can choose the wrong order."], "structure": {"cell": {"a": 9.037}, "sites": [["Sc", "24g", 0, 0.1927, 0.2899], ["Fe", "12e", 0.1189, 0, 0.5], ["Ga", "2a", 0, 0, 0]], "relaxed_in": "r²SCAN", "starting_structure": "a calculated one from the Alexandria database"}, "values": {"mean_charges_e": {"Sc": 1.19, "Fe": -1.89, "Ga": -2.64}, "mean_basin_volumes_Å3": {"Sc": 14.5, "Fe": 25.7, "Ga": 38.2}, "electrons_outside_the_atoms_per_formula_unit": 0.25}, "ground_state": {"method": "r²SCAN", "program": "dft", "energy_above_hull_meV_per_atom": 112, "magnetic_order": "ferromagnetic"}, "notes_on_the_results": {"notes": ["The density has maxima away from the nuclei, whose 0.25 electrons per formula unit belong to no atom.", "Those maxima are faint: on the way to a nearby nucleus the density falls by at most 0.017%. The charges of a formula unit's atoms add up to the electrons outside the atoms, and so depend on them too.", "A run by PAW on the same build, with a cutoff of 700 eV, has 0.27 electrons per formula unit outside the atoms, and the same charges within 0.01 e.", "The LAPW run was spin-polarised, and its cell of 19 atoms ended with an absolute magnetisation of 19.30 μB, for the first analysis's 19.29."]}, "run_times": {"this_property": ["r²SCAN single point with Bader charges (19 atoms, 256 k-points, spin-polarised): 52 s on 16 vCPUs (Intel Xeon).", "r²SCAN all-electron LAPW single point with Bader charges (19 atoms, 256 k-points, spin-polarised): 7.5 min on 16 vCPUs (Intel Xeon).", "r²SCAN single point with Bader charges (19 atoms, 256 k-points, spin-polarised, 700 eV cutoff): 33 s on 16 vCPUs (Intel Xeon).", "Together these used 2.4 vCPU-hours."]}}